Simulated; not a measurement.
{"property": "capture of carriers at a defect's level", "host": "bulk hexagonal BN", "formula": "BN", "space_group": "P6_3/mmc", "defect": "O on a site of N", "symbol": "O_N", "level": "(+1/0)", "series": ["Capture at the levels of O_N in bulk hexagonal BN", "Capture at the (+1/0) level of O_N in bulk hexagonal BN, alone and with a neighbouring defect", "Capture at the (+1/0) level of defects on a site of N in bulk hexagonal BN", "Capture at the (+1/0) level of O on an anion's site, in several hosts"], "method": "Every value is calculated by DFT, and not measured, in our plane-wave PAW DFT code. Each is under its method's name: the screened hybrid HSE06; DD-r²SCAN, which is r²SCAN with a share of 1/ε∞ = 0.262 of unscreened exact exchange; the middle-range hybrid HISS; or plain r²SCAN, whose gap is too narrow. The cell has 168 sites, on the measured lattice (Wyckoff, Crystal Structures, volume 1, 1963), with one mean-value k-point and smooth cutoffs centred on 510 eV (HSE06 and HISS) and 540 eV (DD-r²SCAN and r²SCAN). Each charge's start came from a search of many sites, shapes and spins in r²SCAN and HSE06, on an earlier build. HSE06 relaxed those starts. To find two states that a downhill path joins, one charge's structure is then given the other charge and relaxed. Each method relaxed both states at those spins, and followed each along the line through the minima, with closed shells kept unpolarised. Lower electronic states were searched for at both minima's structures, and not at the other points. The points take a looser SCF tolerance than the default, which moved a test's energy by under 0.2 meV. Where the carrier leaves its orbital on the defect, the difference of the two curves is extended as a straight line. Levels have Kumagai and Oba's correction (Phys. Rev. B 89, 195205), and count from that method's own band edges. The ions beyond the cell are added, as a second vibration that a point charge displaces, to the relaxation energies, Huang–Rhys factors, light, barriers and cross-sections. Cross-sections follow Alkauskas, Yan and Van de Walle (Phys. Rev. B 90, 075202), on each method's anharmonic curves. All take HSE06's electron–phonon coupling with the bands within 26 meV of the edge, uncorrected for the cell's charge, and a point charge's Sommerfeld factor at HSE06's harmonic mean mass. That analysis is by our own code. There is no spin–orbit coupling, dispersion term, vibrational entropy or narrowing of the gap by vibrations.", "lab_check": {"result": "This kind missed most of the marks that were set before it was compared with measurements. Only its levels passed. The figures are HSE06's, mostly for Si, Ge and GaN, and no gate oxide or silicon nitride was checked.", "levels": "Passed in HSE06 and DD-r²SCAN, and missed in the other two. 55 of 57 were found, and missed by 0.13 eV on average (10% of the gap), and by up to 0.67. DD-r²SCAN's missed by 0.13, HISS's by 0.18 and r²SCAN's by 0.28. Differences within a host missed by 0.14 eV, which is 90% of their mean size, though those over 0.2 eV had the right sign in 93% of pairs. The only three in oxides (Ga₂O₃ and ZnO) were all about 0.4 eV too shallow (34 to 71% of their depth). HSE06's gaps of GaN and AlN are 8% too narrow, and the other hybrids' 5 to 16% too wide. Oxides' gaps may be further off.", "relaxation_energies": "Missed. 20 were too large by 0.17 eV on average (53% of the measured mean), as an offset and not a factor, and the other hybrids' were larger still. In GaN about 0.07 eV of that comes from how the measured ones are defined. Changes within a host were good to 28%, and those over 0.1 eV had the right sign in 96% of pairs. Ten phonon energies were 37% too low, largely as they leave out the ions beyond the cell.", "light": "Missed. All 16 energies were too low, by 0.45 eV on average (17%; DD-r²SCAN's missed by 12% and HISS's by 11%) and by up to 1.3 in ZnO, though changes over 0.2 eV within a host all had the right sign. Ten widths in GaN were within 11% on average, but their order was unreliable.", "cross_sections": "Missed badly. 30 of 44 got a value. The 16 that release under three times their relaxation energy were off by a median factor of 10, and by up to 10⁵. The other 14 were off by a median factor of about 6,000, and by up to 10¹⁰ or more, nearly all too low, as were all 7 at attractive centres.", "barriers": "Missed. The cross-sections' own had a value for only 11, which missed by 0.02 eV on average, or as much as their size. Of the 16 classical barriers on the curves, 8 were under 0.1 eV, and the rest were 0.12 to 2.3 eV. So a high barrier or a small cross-section here doesn't show that the real capture is slow."}, "known_error": "A random sample, of 69 levels of 25 defects, was repeated in HSE06 in a cell about twice as large, at one k-point. In gaps over 2 eV the levels moved by 0.3% of the gap on average, the relaxation energies by 1.5% of their mean and the barriers by 5% of theirs. In narrower gaps those were 1.3%, 7% and 27%, the last mostly in a few cases. Cross-sections typically moved under twofold, but at worst by over 10⁵ (in Ge). By the later, fuller set of those repeats, about one in nine distances between the minima, and one in seven Huang–Rhys factors, moved by 10% or more. Searching 26 crossings in all coordinates changed their barriers by about 20% of their mean, and lowered 5 by over 0.1 eV. In a small cell, VASP's HSE06 repeated 172 sums of the two relaxation energies to 0.3% of their mean in the wider gaps, and to 0.5% in the narrower. In one more it ended in another electronic state, and was 55% higher. A barrier that rests on an extended curve is rough. Searching 61 defects again, with three times the random moves, found a lower state at 7 of their 183 stable charges (4%).", "definitions": "Q is the mass-weighted distance along the straight line from the higher charge's minimum (x = 0) to the lower's (x = 1). A charge's relaxation energy is its energy at the other's structure above its own minimum. Its phonon energy is from the cell's curvature along Q about that minimum, and its Huang–Rhys factor counts the phonons in its relaxation. A barrier on the curves is the least classical energy at which the two states meet, with the carrier at its band's edge. Tunnelling or a crossing off the line can make a real activation energy far lower, and a repulsive centre's field adds to it. Marcus's is (released − λ)²/4λ, for the mean relaxation energy λ, where the two are within twofold. A capture is inverted if it releases more than the final charge's relaxation energy. Light's energies are vertical ones, between the level and that band's edge. They're given where they lie in the gap and both charges keep the carrier on the defect, and don't show that it glows. A width is at half height, for a Gaussian. It takes one vibration along the line for all those in the cell, and so is narrower than they would give wherever soft and stiff ones both take part. A cross-section is for direct capture by many phonons alone, into one final structure, and is the coefficient over √(3kT/m), with the density-of-states mass. It leaves out capture through excited or hydrogen-like states, other vibrations, Auger capture and light, so a real one can be far larger. The carrier is taken to be in its band, though many oxides trap holes by themselves. A host's atom between the sites, with an empty site beside it, has sometimes just swung aside by about 1 Å, with its bonds whole. A small v is a vacancy.", "notes_with_values_in_HSE06_unless_they_name_another_method": ["Some of these results are doubtful; see the notes after them."], "band_gap_eV": {"HSE06": 5.54, "DD-r²SCAN": 6.74, "HISS": 6.26, "r²SCAN": 4.79}, "level_above_valence_band_eV": {"HSE06": 4.81, "DD-r²SCAN": 5.37, "HISS": 5.32, "r²SCAN": 4.16}, "distance_between_the_minima_u½Å": {"HSE06": 1.98, "DD-r²SCAN": 2.02, "HISS": 2.05, "r²SCAN": 2.09}, "longest_move_of_an_atom_Å": {"HSE06": 0.37, "DD-r²SCAN": 0.37, "HISS": 0.36, "r²SCAN": 0.38}, "part_of_each_relaxation_energy_from_ions_beyond_the_cell_eV": 0.12, "states": [{"charge": 1, "net_spin_μB": 0, "structure_in_HSE06": "One O lies on a 3-fold site of N, with 3 B at 1.49 Å.", "relaxation_energy_eV": {"HSE06": 1.52, "DD-r²SCAN": 1.7, "HISS": 1.69, "r²SCAN": 1.52}, "phonon_energy_meV": {"HSE06": 54, "DD-r²SCAN": 56, "HISS": 55, "r²SCAN": 51}, "Huang_Rhys_factor": {"HSE06": 27.0, "DD-r²SCAN": 29.0, "HISS": 29.0, "r²SCAN": 28.0}}, {"charge": 0, "net_spin_μB": 1, "structure_in_HSE06": "One O lies on a 3-fold site of N, with 3 B at 1.44 to 1.62 Å.", "relaxation_is_a_rough_one_from_an_extended_curve_in": "r²SCAN", "relaxation_energy_eV": {"HSE06": 0.54, "DD-r²SCAN": 0.79, "HISS": 0.74}, "phonon_energy_meV": {"HSE06": 50, "DD-r²SCAN": 54, "HISS": 53, "r²SCAN": 47}, "Huang_Rhys_factor": {"HSE06": 9.1, "DD-r²SCAN": 13.0, "HISS": 12.0, "r²SCAN": 20.0}}], "electron_capture": {"reaction": "O_N(+1) + e⁻ → O_N(0)", "centre": "attractive", "energy_released_eV": {"HSE06": 0.74, "DD-r²SCAN": 1.37, "HISS": 0.94, "r²SCAN": 0.63}, "barrier_rests_on_an_extended_curve_in": "HSE06, HISS and r²SCAN", "barrier_on_the_curves_eV": {"HSE06": 0.02, "DD-r²SCAN": "not found, as the level stops moving", "HISS": 0.03, "r²SCAN": 0.04}, "Marcus's_barrier_eV": {"r²SCAN": 0.08}, "emitted_light_eV": {"HSE06": 0.2, "DD-r²SCAN": 0.58, "HISS": 0.19}, "absorbed_light_that_frees_the_carrier_eV": {"HSE06": 2.26, "DD-r²SCAN": 3.07, "HISS": 2.63, "r²SCAN": 2.15}, "doubts_on_the_cross_section": "A value over 3.6e-14 cm² passes what s-wave scattering allows at 300 K, so it only shows that the capture is very fast.", "direct_multiphonon_cross_section_at_300_K_cm²": {"HSE06": 8.4e-13, "HISS": 7.8e-13, "r²SCAN": 5.6e-13}, "its_range_among_the_hybrids_in_decades": 0.0, "in_HSE06": {"coupling_eV_per_u½Å": 0.096, "coupling_taken_at": "O_N(0)", "Sommerfeld_factor_at_300_K": 25.0, "coefficient_at_300_K_cm³_per_s": 9.1e-06, "cross_section_cm²": {"150 K": 1.7e-12, "450 K": 5.4e-13}, "its_activation_energy_near_300_K_eV": -0.03}}, "hole_capture": {"reaction": "O_N(0) + h⁺ → O_N(+1)", "centre": "neutral", "energy_released_eV": {"HSE06": 4.81, "DD-r²SCAN": 5.37, "HISS": 5.32, "r²SCAN": 4.16}, "barrier_on_the_curves_eV": {"DD-r²SCAN": "over 2.5"}, "Marcus's_barrier_eV": {"r²SCAN": 1.65}, "emitted_light_eV": {"HSE06": 3.28, "DD-r²SCAN": 3.67, "HISS": 3.63, "r²SCAN": 2.64}, "its_width_at_0_K_eV": {"HSE06": 0.77, "DD-r²SCAN": 0.8, "HISS": 0.8, "r²SCAN": 0.75}, "absorbed_light_that_frees_the_carrier_eV": {"HSE06": 5.35, "DD-r²SCAN": 6.16, "HISS": 6.07}, "doubts_on_the_cross_section": "In HSE06 the capture releases over three times its relaxation energy, where one vibration gives far too little, and other routes usually take over.", "direct_multiphonon_cross_section_at_300_K_cm²": {"HSE06": "under 1e-24", "DD-r²SCAN": "under 1e-24", "HISS": "under 1e-24", "r²SCAN": 2.4e-24}, "in_HSE06": {"coupling_eV_per_u½Å": 0.022, "coupling_taken_at": "O_N(0)", "Sommerfeld_factor_at_300_K": 1.0}}, "agreement_between_methods": {"the_level_lies": {"in the gap's upper half": "HSE06, DD-r²SCAN, HISS and r²SCAN"}, "the_lower_barrier_on_the_curves_is": {"the electron's": "HSE06, HISS and r²SCAN"}, "the_electron's_capture_is": {"inverted": "HSE06, DD-r²SCAN and HISS", "not inverted": "r²SCAN"}, "the_hole's_capture_is": {"inverted": "HSE06, DD-r²SCAN, HISS and r²SCAN"}, "range_of_λ_among_the_hybrids_as_percent_of_its_mean": 18}, "atoms_in_HSE06": {"orbital_that_takes_the_carrier": "By Löwdin's projections at x = 0.5 and one k-point, which can make like atoms differ, it has 51% on B1 (mostly p), 6% on B4 (mostly p) and 6% on B5 (mostly p), and 7% on the half of the atoms that is furthest from the defect.", "bonds_and_near_distances_that_change_most_Å_from_+1_to_0": ["B1–O1 1.491 → 1.619", "N2–B1 1.413 → 1.473", "B1–N1 1.413 → 1.473", "B3–O1 1.491 → 1.443", "B2–O1 1.491 → 1.443", "B7–N2 1.466 → 1.437"], "columns": "atom | place at x = 0, in Å from the defect's middle | move to x = 1, in Å | moments at x = 0 and 1, in μB | Bader charges likewise", "nearest_atoms": ["O1 | 0.00 0.00 0.00 | 0.00 0.07 -0.13 | 0.00 0.07 | -1.65 -1.66", "B1 | 0.00 -1.49 0.00 | 0.00 0.02 0.36 | 0.00 0.48 | 2.31 1.70", "B2 | 1.29 0.75 0.00 | -0.02 0.01 -0.07 | 0.00 0.01 | 2.31 2.32", "B3 | -1.29 0.75 0.00 | 0.02 0.01 -0.07 | 0.00 0.01 | 2.31 2.32", "N1 | 1.25 -2.16 0.00 | 0.01 0.00 0.03 | 0.00 0.06 | -2.29 -2.30", "N2 | -1.25 -2.16 0.00 | -0.01 0.00 0.03 | 0.00 0.06 | -2.29 -2.30", "B4 | 2.51 -1.45 0.00 | -0.02 0.00 -0.02 | 0.00 0.03 | 2.29 2.28", "B5 | -2.51 -1.45 0.00 | 0.02 0.00 -0.02 | 0.00 0.03 | 2.29 2.28", "B6 | 0.00 2.90 0.00 | 0.00 0.02 -0.05 | 0.00 0.00 | 2.29 2.29", "N3 | 0.00 -1.47 3.31 | 0.00 -0.02 0.21 | 0.00 0.04 | -2.29 -2.30", "B7 | -1.25 -3.62 0.00 | 0.00 0.03 -0.01 | 0.00 0.02 | 2.29 2.28"]}, "curves_in_HSE06": {"columns": "x | Q in u½Å | the cell's energy in eV above its own minimum, of O_N(+1) | of O_N(0). Brackets mark a point that the curve leaves out, as one charge's electrons are changing their state there or before it, and a dash one that wasn't obtained.", "points": ["-1.41 | -2.79 | 2.594 | –", "-1.03 | -2.04 | 1.398 | –", "-0.67 | -1.32 | 0.596 | (0.744)", "-0.32 | -0.63 | 0.136 | (0.534)", "0.00 | 0.00 | 0.000 | (0.423)", "0.25 | 0.49 | 0.086 | (0.366)", "0.50 | 0.99 | 0.348 | 0.222", "0.75 | 1.48 | 0.788 | 0.066", "1.00 | 1.98 | 1.402 | 0.000", "1.37 | 2.72 | 2.620 | 0.179", "1.68 | 3.32 | 3.834 | 0.604", "2.03 | 4.01 | 5.401 | 1.386", "2.42 | 4.79 | 7.262 | 2.568"]}, "host_crystal": {"primitive_cell_Å": ["2.5040 0.0000 0.0000", "-1.2520 2.1685 0.0000", "0.0000 0.0000 6.6610"], "supercell_matrix": [[-2, 3, -1], [-2, 3, 1], [5, 3, -1]], "nearest_image_Å": 12.8, "means_over_directions_in_r²SCAN": {"optical_permittivity": 3.82, "static_permittivity": 5.16, "mean_longitudinal_optical_phonon_meV": 189}, "masses_of_one_band_and_valley_in_HSE06": {"electron": {"density_of_states": 1.2, "harmonic_mean": 0.63}, "hole": {"density_of_states": 2.4, "harmonic_mean": 1.3}}}, "notes_on_the_results": {"notes_with_values_in_HSE06_unless_they_name_another_method": ["In HSE06 the relaxation energy of O_N(0) is from a calculated point that the curves leave out, where the carrier has partly spread. The extended curve passes above it, at 1.04 eV, since the spreading lowers that point and the extension can overshoot, so the electron's barrier is rough.", "In HSE06 the carrier changes its orbital on the defect between the minima. The curves keep to one orbital, so barriers beyond that change are less sure.", "In DD-r²SCAN the level stops moving along the line before it reaches the conduction band. An excited state, which an extended curve may follow, or other motions could still take it there, so this doesn't show that electrons are captured slowly.", "In HISS the relaxation energy of O_N(0) is from a calculated point that the curves leave out, where the carrier has partly spread. The extended curve passes above it, at 1.28 eV, since the spreading lowers that point and the extension can overshoot, so the electron's barrier is rough.", "In HISS the curves leave out one or more points at or between the minima, from where the energy or slope breaks from their trend, so barriers beyond that are less sure."]}, "run_times": ["HSE06 relaxation and search for lower electronic states in our DFT code, 3 runs (168 atoms): 15 to 28 s each on one H100.", "HSE06 in our DFT code: both charges' relaxations, the points of both curves, and the searches for lower electronic states (168 atoms): 160 s on one H100.", "HSE06 relaxation of the perfect supercell, and band edges in the primitive cell, in our DFT code (168 atoms): 13 s on one H100.", "HSE06 electron–phonon couplings with the band edges in our DFT code (168 atoms): 158 s on one H100.", "DD-r²SCAN in our DFT code: both charges' relaxations, the points of both curves, and the searches for lower electronic states (168 atoms): 138 s on one H100.", "DD-r²SCAN relaxation of the perfect supercell, and band edges in the primitive cell, in our DFT code (168 atoms): 17 s on one H100.", "HISS in our DFT code: both charges' relaxations, the points of both curves, and the searches for lower electronic states (168 atoms): 149 s on one H100.", "HISS relaxation of the perfect supercell, and band edges in the primitive cell, in our DFT code (168 atoms): 23 s on one H100.", "r²SCAN in our DFT code: both charges' relaxations, the points of both curves, and the searches for lower electronic states (168 atoms): 453 s on 32 vCPUs (AMD EPYC 9755).", "r²SCAN relaxation of the perfect supercell, and band edges in the primitive cell, in our DFT code (168 atoms): 17 s on 32 vCPUs (Intel Xeon 6975P-C)."]}